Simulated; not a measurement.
{"step": "Ta(CH3)3Cl2* → Ta(CH3)2Cl2* + CH3*", "covered_by": "Si*, 18 in the cell, or 11.8 a nm²", "face": "TaSi₂(10-12)", "about": "Part of a network of reactions for the thermal atomic layer deposition of TaSi2 on itself. The slab was cut from the crystal at rev-vdW-DF2's lattice (a = 4.800, c = 6.586 Å), and is 7.6 Å thick, with its lowest 52% of atoms held and Si outermost. In rev-vdW-DF2 it had the lowest surface energy of 24 endings of 6 low-index faces that aren't polar, each in its smallest cell, at chemical potentials midway between those of the film's equilibria with its two neighbouring solids. In rev-vdW-DF2's tests of this slab with Cl, CO and an adatom, a finer k-mesh than the energies' moved an energy of adsorption by up to 0.009 eV (0.6%), a wider cell (where the site was the same) by 0.01 eV (0.7%), and more held layers by 0.06 eV (3.8%), where the percentages are of those energies' mean size.", "method": "Plane-wave PAW DFT in our DFT code. rev-vdW-DF2 made the structures and vibrations, from starts that learned potentials proposed, and r²SCAN+rVV10, optB88-vdW and RPBE are single points on those structures. optB88-vdW is close kin to rev-vdW-DF2, so their agreement shows little. RPBE has no dispersion, so it binds large fragments too weakly, to the slab and to each other. A star marks what is adsorbed. Energies are electronic, with no zero-point energy unless they say so. PET-MAD ran with D3 dispersion. The slab is Ta27Si60, with its lowest 45 atoms held, in a cell of 1.53 nm² by 27.5 Å, with a dipole correction. Its k-mesh is 2×2 shifted for structures and 3×3 shifted for energies, which are extrapolated from a Gaussian smearing of 0.2 eV. Each energy had a search for lower electronic states. rev-vdW-DF2's also tested for a magnet, and the other methods have spin only where it found one. In a bond or a structure the slab's atoms are marked (s) and the layer's (l), and z is from the slab's highest atom under the layer alone. Atoms count as bonded within 1.22 times the sum of their covalent radii plus 0.1 Å, and hollows of different stacking aren't told apart. Wavenumbers are with the slab held still, so by the reduced mass the stretch of a bond to one of its atoms is too low, by up to about half where that atom is much the lighter. The layer is held still too, so the stretch of a heavy atom's bond to one of its light atoms can be several times too low. The layer serves as the surface. Its atoms stay near their places in the lowest arrangement found in which all touch the slab, and none of the slab's moves by over about 1.8 Å. Each energy is taken against that layer alone. Whatever the equation names is added to the whole layer. Whether such a layer would form, or last at a process's temperature, isn't tested here. Each reactant and product is at its lowest found, in a cell of its own with the whole layer.", "the_layer_alone_in_rev-vdW-DF2": {"copies_by_their_bonds": {"Si to 1 Si and 1 Ta": 5, "Si to 3 Si and 1 Ta": 4, "Si to 2 Si and 2 Ta": 4, "Si to 1 Si": 2, "Si to 4 Si and 2 Ta": 1, "Si to 1 Si and 2 Ta": 1, "no bond to the slab": 1}, "contacts_of_bonding_length_between_copies": {"Si–Si": 20}, "it_rebuilds_the_face": "It moves atoms of the slab by up to about 1.6 Å."}, "search": "The learned potential PET-MAD began 18 scans and 40 guesses with the bonds half made, and refined the lowest. DFT tried 2 of its lowest paths, and a lower one may exist. Moves between sites are taken to be faster than the step.", "known_errors": ["Against 15 barriers of small molecules on Ru, Rh, Ir and NiAl, derived from measurements (three are those of functionals that match molecular beams, one of them RPBE), the mean absolute error was 0.41 eV (46% of the mean size) in rev-vdW-DF2, 0.50 (55%) in r²SCAN+rVV10, 0.35 (39%) in optB88-vdW and 0.16 (18%) in RPBE. On average rev-vdW-DF2 put the 7 from the gas 0.56 eV (77%) too low, the 5 splittings on the surface 0.29 eV (31%) too low and the 3 recombinations 0.28 eV (22%) too high. In rev-vdW-DF2, 29 differences between them of over 0.2 eV (0.87 on average) were 58% off, and 86% had the right sign. So rev-vdW-DF2 missed our pass mark (0.2 eV and 25%, with differences under 50% off and 85% right in sign). RPBE met it. Trends between faces are barely tested. No measured case had a halogen, a precursor or a large ligand, or was on Mo or a silicide.", "In all 26 whole reactions that were checked against tabulated enthalpies (of metal halides, carbonyls and RuO₄), all four methods put the way from the gaseous precursor to the film too far uphill, by a mean 1.6 to 1.9 eV a molecule (47% to 57% of the mean size). Their spread doesn't show this error, and how it's shared among the steps is unknown.", "That check is of clean faces. Among spectators only two values were checked, water's binding among O on Ru and CO's barrier to burning among O on Rh (with 0.44 of a layer, against the measured 0.5), and the mean absolute error was 0.18 eV (20% of the mean size) in rev-vdW-DF2, 0.33 (37%) in r²SCAN+rVV10, 0.18 (21%) in optB88-vdW and 0.27 (30%) in RPBE. These are too few for a pass.", "A lower arrangement may exist. A fragment that is no step's reactant has seldom had such a start.", "Of 161 random states and tops on covered faces, a search twice as long from another seed found one lower by over 0.1 eV for 29 (18%), by 1.12 eV at most, and only a higher one for 25. It found one for 1 of the 2 that had none.", "In 14 random cases with no spin in the narrower cells, VASP's r²SCAN+rVV10 gave the saddles' heights over their two ends within 0.008 eV of this program's on average (1.0% of their mean size), and 0.04 eV at worst."], "outcome": "On the lowest proposed path DFT found no saddle, and its start relaxed straight to the products. The top is no stationary point: DFT relaxed it with its reacting coordinates held where PET-MAD's path was highest, and with springs on any other bond within the adsorbate that was about to part.", "top_above_the_reactants_eV": {"covered": {"rev-vdW-DF2": 0.01, "r²SCAN+rVV10": -0.35, "optB88-vdW": 0.16, "RPBE": 0.18, "range": "0.53 eV, 303% of their mean size (0.51 eV without RPBE)"}, "clean": {"rev-vdW-DF2": 0.3, "r²SCAN+rVV10": 0.32, "optB88-vdW": 0.29, "RPBE": 0.31}}, "top_above_the_free_molecule_eV": {"covered": {"rev-vdW-DF2": -0.73, "r²SCAN+rVV10": -1.08, "optB88-vdW": -0.72, "RPBE": 0.71, "range": "1.79 eV, 221% of their mean size (0.36 eV without RPBE)", "signs": "differ, but only by RPBE's"}, "clean": {"rev-vdW-DF2": -0.95, "r²SCAN+rVV10": -0.94, "optB88-vdW": -0.8, "RPBE": 1.19}}, "rates": {"about": "By transition-state theory, at kT/h over the highest in free energy of the top and the two sides, with no tunnelling, diffusion or count of equivalent paths. Where two fragments meet, a constant is per site, and is to be multiplied by both coverages. The adsorbate's atoms vibrate harmonically on a rigid slab, with imaginary modes and those under 50 cm⁻¹ raised to that, which understates the entropy of what is loosely bound. They leave out the layer's own vibrations and the entropy of its arrangements. The products apart have no energy here, so no rise to them is counted.", "°C": [200, 300, 400], "forward": {"rev-vdW-DF2_zero_point_change_to_the_top_eV": 0.04, "rev-vdW-DF2_prefactor_over_the_top_at_300_°C_per_s": "7.2e+10", "log10_rate_constant_per_s": {"rev-vdW-DF2": [10.3, 10.4, 10.4], "r²SCAN+rVV10": [13.0, 13.1, 13.1], "optB88-vdW": [8.7, 9.1, 9.3], "RPBE": [8.5, 8.9, 9.1], "range": [4.5, 4.2, 4.0], "range_without_RPBE": [4.3, 4.0, 3.8]}}, "from_the_gas": {"about": "Of an ideal gas that is trapped at every collision, and then either leaves or takes this step, on 15 sites a nm².", "collisions_per_site_and_s_at_10_Pa": [4700.0, 4300.0, 3900.0], "log10_chance_per_collision": {"rev-vdW-DF2": [-0.4, -1.4, -2.2], "r²SCAN+rVV10": [0.0, 0.0, -0.1], "optB88-vdW": [-0.5, -1.5, -2.3], "RPBE": [-15.5, -14.0, -12.9], "range": [15.5, 14.0, 12.8], "range_without_RPBE": [0.5, 1.5, 2.2]}}}, "in_rev-vdW-DF2": {"apart": {"Ta(CH3)3Cl2*": "Ta to 1 Si", "CH3*": "C to 1 Si"}, "along_the_path": {"top": {"eV_against_the_top_on_the_structures_mesh": 0.0, "parting_Ta1–C6_Å": 2.67, "bonded": "Ta to 2 Si; C to 1 Si; Cl to 1 Si"}, "after": {"eV_against_the_top_on_the_structures_mesh": -1.01, "parting_Ta1–C6_Å": 3.85, "bonded": "Ta to 3 Si; C to 1 Si; Cl to 1 Si"}}, "at_the_top": {"bonds_to_the_slab_Å": {"Ta1–Si(l)": [2.51, 2.72], "C6–Si(l)": [1.93], "Cl14–Si(l)": [2.17]}, "own_bonds_Å": {"Ta1–C2": 2.18, "Ta1–C6": 2.67, "Ta1–H9": 2.23, "Ta1–C10": 2.19, "Ta1–Cl14": 2.94, "Ta1–Cl15": 2.29}, "bader_charge_e": -0.87, "bader_charges_e": {"Ta1": 1.82, "C2": -0.44, "C6": -0.72, "C10": -0.4, "Cl14": -0.71, "Cl15": -0.55}, "work_function_eV": {"the_layer_alone": 4.92, "with_it": 4.4}, "wavenumbers_cm-1": "42 58 64 70 89 103 122 130 150 186 191 230 241 251 273 279 299 358 452 486 505 556 637 665 668 689 737 1167 1183 1267 1326 1370 1376 1389 1395 1416 2804 2873 2896 2943 2962 2967 3002 3003 3016", "structure_Å": "Ta1 0.00 0.00 2.90; C2 0.28 1.07 4.78; H3 1.26 0.97 5.27; H4 0.06 2.15 4.66; H5 -0.49 0.65 5.45; C6 2.40 1.04 2.41; H7 3.33 0.69 2.89; H8 2.60 1.99 1.87; H9 1.75 1.32 3.27; C10 1.40 -1.50 3.68; H11 1.45 -2.46 3.14; H12 0.89 -1.70 4.65; H13 2.42 -1.16 3.91; Cl14 -2.54 1.38 3.44; Cl15 -1.51 -1.71 2.71; Si(l) 1.78 -0.28 1.15; Si(l) -0.52 1.53 0.71; Si(l) -2.89 1.67 1.32"}}, "notes": ["Past the top further bonds part, to give Ta(CH3)2Cl* + CH3* + Cl*, so the path doesn't end at the equation's products.", "Where a top lies below the reactants or the products, the barrier is only the rise to the higher of those.", "In RPBE the reactant lies above the free molecule at this structure, so barriers and rates from that state mean little there."], "notes_on_the_results": {"doubts": ["The top moves an atom of the slab or the layer by 1.22 Å, so it doesn't simply lie on the face as that was cut.", "Another path has a saddle in rev-vdW-DF2, at +0.89 eV from this top."]}, "run_times": ["a search for a fragment's layers with the learned potential PET-MAD (120 atoms): 3,167 s on 16 vCPUs (AMD EPYC).", "anneals by molecular dynamics, and relaxations with a learned potential, and not DFT (105 atoms): 94 s on one shared H100.", "relaxations with a learned potential, and not DFT (105 atoms): 2 s on one shared H100.", "rev-vdW-DF2 relaxation of a slab in our DFT code, 5 runs (105 atoms): 73 to 207 s each on 16 vCPUs (AMD EPYC).", "rev-vdW-DF2 single point on a slab in our DFT code, with a search for lower electronic states, 4 runs (105 to 120 atoms): 32 to 1,471 s each on 16 vCPUs (AMD EPYC, Intel Xeon).", "a search for a fragment's poses with the learned potential PET-MAD (120 atoms): 1,586 s on 16 vCPUs (Intel Xeon).", "a search for a step's saddles with the learned potential PET-MAD (120 atoms): 1,909 s on 16 vCPUs (AMD EPYC).", "rev-vdW-DF2 search for a saddle and its ends in our DFT code, with the learned potential PET-MAD choosing the steps (120 atoms): 6,818 s on 16 vCPUs (Intel Xeon).", "r²SCAN+rVV10 single point on a slab in our DFT code, with a search for lower electronic states, 2 runs (105 to 120 atoms): 287 to 628 s each on 16 vCPUs (AMD EPYC, Intel Xeon).", "optB88-vdW single point on a slab in our DFT code, with a search for lower electronic states, 2 runs (105 to 120 atoms): 74 to 172 s each on 16 vCPUs (AMD EPYC, Intel Xeon).", "RPBE single point on a slab in our DFT code, with a search for lower electronic states, 2 runs (105 to 120 atoms): 79 to 88 s each on 16 vCPUs (AMD EPYC).", "rev-vdW-DF2 force constants of an adsorbate by finite differences in our DFT code, 3 runs (120 atoms): 908 to 1,472 s each on 16 vCPUs (AMD EPYC, Intel Xeon)."]}